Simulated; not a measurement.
{"formula": "Zn5TeSe4", "space_group": "I-4m2", "property": "point defect", "of": {"defect": "Te on Zn's site", "site": ["Zn", "4e", 0, 0, 0.1937]}, "method": {"name": "HSE06 supercell at one k-point, with the atoms held where r²SCAN left them after a search in PBEsol, and corrected for its size", "program": "VASP 6.6.1, with our DFT code for the band gap and the permittivities, and pydefect 0.10.1 for the correction"}, "notes": ["Only the nearest neighbours are listed, so longer bonds may be left out.", "The remaining notes are on the crystal's structure and ground state.", "The gap in r²SCAN is typically 20 to 30% too narrow, by our tests.", "With spin–orbit coupling a gap in r²SCAN is usually too narrow, so it needn't be nearer the real one than the gap without."], "caution": "Some of these results are doubtful; see the notes after them.", "structure": {"cell": {"a": 4.078, "c": 28.681}, "sites": [["Zn", "2a", 0, 0, 0], ["Zn", "4e", 0, 0, 0.1937], ["Zn", "4e", 0, 0, 0.4033], ["Te", "2c", 0, 0.5, 0.25], ["Se", "4f", 0, 0.5, 0.0483], ["Se", "4f", 0, 0.5, 0.6451]], "relaxed_in": "r²SCAN", "starting_structure": "a calculated one from the Materials Project"}, "values": {"host_band_gap_eV": 2.07, "stable_charges": [2, 1, 0, -2], "further_charges_may_be_stable": true, "transition_levels": [{"charges": "+2/+1", "above_valence_band_eV": 0.37, "below_conduction_band_eV": 1.7}, {"charges": "+1/0", "above_valence_band_eV": 0.63, "below_conduction_band_eV": 1.44}, {"charges": "0/-2", "above_valence_band_eV": 1.88, "below_conduction_band_eV": 0.18}]}, "ground_state": {"method": "r²SCAN", "program": "our DFT code", "energy_above_hull_meV_per_atom": 15, "magnetic_order": "none"}, "notes_on_the_results": {"notes": ["Charges from +4 to −2 were calculated, in a supercell of 90 atoms whose images lie 12.2 Å apart. There, at one mean-value k-point, away from Γ, VASP relaxed 31 defect structures with PBEsol, and then, with r²SCAN, the best at each charge that the defect held. A relaxation stops, often at its first step in the second functional, once it is predicted to gain under 4 meV more in the first or 8 meV in the second, and that gain is counted. One that runs out of steps may have up to 50 meV left. The size correction (after Kumagai and Oba) uses a static permittivity of 9.7 to 9.8 by axis. Of three sites it is on the one that is lowest at a charge of +4, by 0.34 and 0.36 eV in PBEsol. Its other charges were started only there, and on another site its levels may differ.", "VASP then ran HSE06 on five of the defect's structures and on the perfect cell, with the atoms held. Those are the states that were stable in r²SCAN or might become so, and the hybrid hasn't tested any other charge. The valence-band top is the perfect cell's highest level, moved by r²SCAN's step from its k-point to the true top, and the gap of 2.1 eV is HSE06's by our DFT code. These values leave out spin–orbit coupling, which narrows the ground state's gap by 0.21 eV.", "As the Fermi level rises through the gap, the defect's charge goes from +2 to +1, then 0, then −2. (+2/+1) lies 0.37 eV above the valence-band top and 1.70 eV below the conduction-band bottom. (+1/0) lies 0.63 eV above the valence-band top and 1.44 eV below the conduction-band bottom. (0/−2) lies 1.88 eV above the valence-band top and 0.18 eV below the conduction-band bottom. It takes more than one electron at once, but there the charge −1 lies 0.06 eV higher, so near that a negative U isn't shown.", "Counting from the valence-band top, the study from r²SCAN's energies, in the same gap, has (+2/+1) at 0.35 eV; (+1/0) at 0.68 eV; (0/−2) at 1.80 eV.", "At a charge of +2, it has 2 Se at 2.78 Å and 2 Te at 2.84 Å, where Zn had 2 Se at 2.47 Å and 2 Te at 2.60 Å. At a charge of +1, with one unpaired electron and 83% of the atoms' spin on one Te and one Se, it has 2 Te at 2.80 Å and 2 Se at 2.83 to 3.16 Å, where Zn had 2 Se at 2.47 Å and 2 Te at 2.60 Å, and lies 0.6 Å off the site. At a charge of 0, it has 2 Te at 2.79 Å and 1 Se at 2.82 Å, where Zn had 2 Se at 2.47 Å and 2 Te at 2.60 Å (of which 1 Se is now 3.51 Å away), and lies 1.0 Å off the site. At a charge of −2, it has 1 Se at 2.63 Å, 2 Zn at 2.71 Å and 1 Te at 3.00 Å, where Zn had 2 Se at 2.47 Å and 2 Te at 2.60 Å (of which 1 Te is now 3.55 Å away and 1 Se is now 3.54 Å away), and lies 1.5 Å off the site, and one Se atom has moved 1.3 Å away from the defect's site.", "That near the conduction-band bottom, and at so high a charge, (0/−2) may not lie in the gap at all, given the error of the correction for the cell's size."], "on_the_method": {"known_error": "This sort of defect wasn't checked systematically, but donors' levels deeper than 0.1 eV were 0.3 eV from measured ones on average, and anion vacancies' 0.5 eV."}}, "run_times": {"this_property": ["Our DFT code, r²SCAN single point (10 atoms, 49 k-points): 7 s on 4 vCPUs (Intel Xeon 6975P-C).", "Our DFT code, HSE06 single point (10 atoms, 49 k-points): 40 s on 16 vCPUs (Intel Xeon).", "Our DFT code, r²SCAN single point with band energies (10 atoms, 81 k-points, bands at 4 k-points): 9 s on 4 vCPUs (Intel Xeon 6975P-C).", "Our DFT code, r²SCAN DFPT Γ-point phonons, permittivity and Born charges with their ground state (10 atoms, 81 k-points, 392-point k-mesh for the density and further k-points of its own for the field's response): 68 s on 16 vCPUs (AMD EPYC).", "pydefect, finite-size charge corrections, 33 runs: 1 to 4 s each on 4 vCPUs, summing to 80 s.", "Its runs, timed or not, include those on the perfect crystal, and the semilocal search for the defect's structures."]}}